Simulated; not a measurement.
{"formula": "LuV6Sn6", "space_group": "P6/mmm", "property": "shifts of the vibrations at Γ with pressure", "method": {"name": "harmonic modes at Γ, from force constants by perturbation theory in r²SCAN, in cells with 2% less and more volume, with the shape and atoms relaxed", "program": "The DFT code, with our own scripts for the modes and their slopes", "known_error": "In our only test on a metal, Sb, the slope was nearly twice the measured one, while in 14 insulators without moments, half of 62 measured slopes, all under 10 cm⁻¹ per GPa, were met within 0.4."}, "notes": ["A Grüneisen parameter is −d ln ν/d ln V, and a slope is that times the frequency over the bulk modulus, both at zero pressure and 0 K.", "In our tests, two codes' Grüneisen parameters differed by up to 0.15 for lines above 170 cm⁻¹, and mostly by up to 0.4 for those from 90 to 150, and none under 90 was compared. For a line near 90 cm⁻¹ that pressure softens fast, they were −5.9 and −4.4.", "In our tests on 20 non-magnetic metals in r²SCAN, 1.5 times the k-points along each axis changed the highest line's Grüneisen parameter by 3% or less in 18, and by 10 and 14% in the other two.", "The k-points can move a metal's low modes far: in our tests a denser mesh raised one by half in one metal, and made a large imaginary one real in another.", "The values leave out spin–orbit coupling."], "caution": "Some of these results are doubtful; see the notes after them.", "values": {"highest_mode_slope_cm-1_per_GPa": 3.5, "highest_mode_gruneisen_parameter": 1.4, "least_gruneisen_parameter_of_modes_from_50_cm-1": 0.6, "modes": [{"frequency_cm-1": 73, "symmetry": "E1u", "allowed_in": "infrared", "gruneisen_parameter": 1.9, "slope_cm-1_per_GPa": 1.1, "kinetic_energy_and_motion": "Sn 53%, Lu 41%"}, {"frequency_cm-1": 79, "symmetry": "A2u", "allowed_in": "infrared", "gruneisen_parameter": 1.4, "slope_cm-1_per_GPa": 0.9, "kinetic_energy_and_motion": "Lu 46%, Sn 43%"}, {"frequency_cm-1": 91, "symmetry": "E1g", "allowed_in": "Raman", "gruneisen_parameter": 1.4, "slope_cm-1_per_GPa": 1.0, "kinetic_energy_and_motion": "Sn 67%, V 33%"}, {"frequency_cm-1": 102, "symmetry": "B1g", "allowed_in": "neither Raman nor infrared", "gruneisen_parameter": 4.8, "slope_cm-1_per_GPa": 3.8, "kinetic_energy_and_motion": "V 51%, Sn 49%"}, {"frequency_cm-1": 107, "symmetry": "E1u", "allowed_in": "infrared", "gruneisen_parameter": 1.6, "slope_cm-1_per_GPa": 1.3, "kinetic_energy_and_motion": "Sn 87%"}, {"frequency_cm-1": 115, "symmetry": "A1g", "allowed_in": "Raman", "gruneisen_parameter": 2.4, "slope_cm-1_per_GPa": 2.1, "kinetic_energy_and_motion": "Sn 100%"}, {"frequency_cm-1": 131, "symmetry": "E2g", "allowed_in": "Raman", "gruneisen_parameter": 1.5, "slope_cm-1_per_GPa": 1.5, "kinetic_energy_and_motion": "Sn 97%"}, {"frequency_cm-1": 143, "symmetry": "E1u", "allowed_in": "infrared", "gruneisen_parameter": 1.6, "slope_cm-1_per_GPa": 1.8, "kinetic_energy_and_motion": "Sn 51%, Lu 44%"}, {"frequency_cm-1": 153, "symmetry": "E2g", "allowed_in": "Raman", "gruneisen_parameter": 1.6, "slope_cm-1_per_GPa": 1.9, "kinetic_energy_and_motion": "Sn 99%"}, {"frequency_cm-1": 156, "symmetry": "A2u", "allowed_in": "infrared", "gruneisen_parameter": 0.6, "slope_cm-1_per_GPa": 0.8, "kinetic_energy_and_motion": "Sn 60%, Lu 40%"}, {"frequency_cm-1": 167, "symmetry": "B2u", "allowed_in": "neither Raman nor infrared", "gruneisen_parameter": 5.0, "slope_cm-1_per_GPa": 6.5, "kinetic_energy_and_motion": "V 100%"}, {"frequency_cm-1": 176, "symmetry": "A2u", "allowed_in": "infrared", "gruneisen_parameter": 1.83, "slope_cm-1_per_GPa": 2.5, "kinetic_energy_and_motion": "Sn 99%"}, {"frequency_cm-1": 179, "symmetry": "B1g", "allowed_in": "neither Raman nor infrared", "gruneisen_parameter": 1.72, "slope_cm-1_per_GPa": 2.4, "kinetic_energy_and_motion": "Sn 100%"}, {"frequency_cm-1": 182, "symmetry": "E1g", "allowed_in": "Raman", "gruneisen_parameter": 2.06, "slope_cm-1_per_GPa": 2.9, "kinetic_energy_and_motion": "V 94%"}, {"frequency_cm-1": 188, "symmetry": "E1u", "allowed_in": "infrared", "gruneisen_parameter": 1.95, "slope_cm-1_per_GPa": 2.8, "kinetic_energy_and_motion": "V 74%, Sn 26%"}, {"frequency_cm-1": 238, "symmetry": "E1g", "allowed_in": "Raman", "gruneisen_parameter": 1.85, "slope_cm-1_per_GPa": 3.4, "kinetic_energy_and_motion": "V 74%, Sn 26%"}, {"frequency_cm-1": 240, "symmetry": "B1g", "allowed_in": "neither Raman nor infrared", "gruneisen_parameter": 2.68, "slope_cm-1_per_GPa": 5.0, "kinetic_energy_and_motion": "Sn 51%, V 49%"}, {"frequency_cm-1": 243, "symmetry": "E1u", "allowed_in": "infrared", "gruneisen_parameter": 1.98, "slope_cm-1_per_GPa": 3.7, "kinetic_energy_and_motion": "V 76%, Sn 24%"}, {"frequency_cm-1": 245, "symmetry": "A1g", "allowed_in": "Raman", "gruneisen_parameter": 1.72, "slope_cm-1_per_GPa": 3.2, "kinetic_energy_and_motion": "V 100%"}, {"frequency_cm-1": 270, "symmetry": "A2u", "allowed_in": "infrared", "gruneisen_parameter": 2.04, "slope_cm-1_per_GPa": 4.3, "kinetic_energy_and_motion": "V 62%, Sn 38%"}, {"frequency_cm-1": 271, "symmetry": "E2u", "allowed_in": "neither Raman nor infrared", "gruneisen_parameter": 1.68, "slope_cm-1_per_GPa": 3.5, "kinetic_energy_and_motion": "V 100%"}, {"frequency_cm-1": 283, "symmetry": "B2g", "allowed_in": "neither Raman nor infrared", "gruneisen_parameter": 0.86, "slope_cm-1_per_GPa": 1.9, "kinetic_energy_and_motion": "V 100%"}, {"frequency_cm-1": 284, "symmetry": "B1u", "allowed_in": "neither Raman nor infrared", "gruneisen_parameter": 0.83, "slope_cm-1_per_GPa": 1.8, "kinetic_energy_and_motion": "V 100%"}, {"frequency_cm-1": 322, "symmetry": "E2g", "allowed_in": "Raman", "gruneisen_parameter": 1.4, "slope_cm-1_per_GPa": 3.5, "kinetic_energy_and_motion": "V 95%"}], "bulk_modulus_GPa": 129, "percent_change_of_axes_for_1_percent_of_volume": {"a": 0.33, "c": 0.34}}, "structure": {"cell": {"a": 5.455, "c": 9.202}, "sites": [["Lu", "1a", 0, 0, 0], ["V", "6i", 0.5, 0, 0.248], ["Sn", "2c", "1/3", "2/3", 0], ["Sn", "2d", "1/3", "2/3", 0.5], ["Sn", "2e", 0, 0, 0.3267]], "relaxed_in": "r²SCAN", "starting_structure": "a calculated one from the Open Quantum Materials Database"}, "ground_state": {"method": "r²SCAN", "program": "dft", "energy_above_hull_meV_per_atom": 0, "magnetic_order": "none"}, "notes_on_the_results": {"notes": ["If it's really a metal, free electrons largely hide the infrared lines.", "Its harmonic spectrum, by frozen waves, has a mode of 17i cm⁻¹ at L, so the crystal may distort at 0 K, and all of this is for the undistorted structure."]}, "run_times": {"this_property": ["r²SCAN relaxation in a fixed cell, 5 runs (13 atoms, 486 k-points): from 6 s (1 step) to 17 s (4 steps) on 16 vCPUs, summing to 57 s.", "r²SCAN DFPT Γ-point phonons with their ground state, 3 runs (13 atoms, 486 k-points): 46 to 86 min each on 16 vCPUs (Intel Xeon), summing to 3.2 h.", "Together these used 51 vCPU-hours."]}}